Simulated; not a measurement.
{"property": "adsorption energy", "adsorbate": "SiH3Cl", "adsorbate_name": "chlorosilane", "adsorbate_formula": "H3ClSi", "surface": "TiN(111), with a full layer of NH in the places of the next N", "series": ["Adsorption of the chlorosilanes on TiN(111), with a full layer of NH in the places of the next N, changing the number of Cl"], "definition": "The energy of the slab with one adsorbate, less those of the relaxed clean slab and the free adsorbate, so that a negative one means binding. It has no zero-point, thermal or spin–orbit term.", "method": "Plane-wave PAW DFT, with a dipole correction and Gaussian smearing of 0.2 eV, extrapolated to none. r²SCAN+rVV10 relaxed the slabs at a cutoff of 570 eV with a shifted 2×2 mesh, and their energies are single points with a shifted 3×3 mesh. rev-vdW-DF2 and vdW-DF2 each relaxed the lowest structure and its references again, with no search of its own (so a looser form may be lower in it) and with the slab scaled to its own lattice, at 510 eV (570 for vdW-DF2). The free adsorbate is in a box, at Γ with 0.01 eV of smearing. The DFT code's cutoffs are the middle of a smooth edge, and its single points have its search for lower electronic states. The slab's runs have no spin.", "slab": "The slab was cut from the bulk crystal, with 7 atomic layers, of which 4 are Ti. The lowest 3 are held at the bulk's places. A held layer of O covers its back. Its cell has 48 Ti, 48 N, 12 H and 12 O, and one adsorbate on one side, which is 1.08 per nm².", "search": "The learned potential PET-MAD with D3 and another learned potential proposed poses from 208 starts and 48 further moves. DFT took a few steps in 10 trials, and went on to relax 3. The search was for the whole molecule, and didn't look for its reactions, whose products may lie much lower. Starts were put in contact, so a barrier may lie between the gas and a structure here.", "known_errors": "This sort of face wasn't checked against measurements. On others r²SCAN+rVV10 mostly bound small adsorbates too strongly, with mean errors of 23% for atoms, radicals and CO on bare metals, 31% for other molecules there and 41% on bare conducting compounds. Against the RPA on its own structures, on Cu, Ru, Mo and TiN, r²SCAN+rVV10 bound molecules more strongly by 0.42 eV on average (44%, in 38 cases), and atoms and radicals by 0.45 eV (12%, in 17). rev-vdW-DF2 did so by 21% and 13%. In 70 random cases, two searches that were at least as thorough as this one differed by over 0.05 eV in five (by up to 1.2 eV, or about 50%), and in a sixth only one of them found a minimum with the molecule whole. So a lower structure is missed in a few per cent or more. In 25 cases, 1.3 to 2 times the area moved the energy by 0.02 eV on average (1%), and 0.19 at most. On ten metallic faces two more held layers moved CO's and O's energies by 0.06 eV on average (2%), and by 0.13 at most.", "notes": ["The full, ordered layer is an idealised ending."], "adsorption_energy_eV": {"r²SCAN+rVV10": -0.29, "rev-vdW-DF2": -0.26, "vdW-DF2": -0.28}, "agreement": "The 3 functionals agree on the sign. They span 0.03 eV, or 10% of r²SCAN+rVV10's value.", "in_r²SCAN+rVV10": {"geometry": {"about": "A bond here is a distance within 0.4 Å of the sum of two covalent radii, or 0.3 Å with H.", "binding": "No atom of it is within bonding distance of the surface, and it has no ordinary hydrogen bond.", "pair_that_comes_nearest_to_a_bond_ang": {"adsorbate Si to surface H": 2.93}, "height_of_its_lowest_Cl_over_the_outermost_N_ang": 3.37, "its_most_changed_bonds_free_and_adsorbed_ang": {"Si–Cl": [[2.053, 2.059]], "Si–H": [[1.477, 1.479], [1.477, 1.479], [1.477, 1.479]]}, "largest_move_in_the_slab_but_for_H_ang": {"Ti": 0.01}, "shortest_distance_to_its_periodic_images_ang": 7.88}, "parts_of_the_energy_eV": {"straining_the_slab": 0.01, "straining_the_adsorbate": 0.0, "joining_the_two_in_those_shapes": -0.3}, "rVV10's_term_within_the_whole_eV": -0.2, "bader_charges_e": {"net_on_the_adsorbate's_atoms": -0.01}, "dipole_of_the_free_adsorbate_debye": 1.23, "work_function_clean_and_covered_eV": [2.49, 2.52], "vibrations": {"about": "Harmonic and unscaled. The slab is fixed. Modes against the surface are rough, and those under 100 cm⁻¹ aren't listed.", "free_per_cm": [2257, 2256, 2244, 952, 952, 946, 660, 660, 545], "adsorbed_per_cm": [2249, 2248, 2233, 946, 940, 934, 660, 654, 534, 149], "change_of_zero_point_energy_on_adsorption_eV": 0.02}, "structure": {"about": "In Å, from the slab's nearest atom, with z along the outward normal.", "cell_ang": [[10.347, 0.0, 0.0], [-5.174, 8.961, 0.0], [0.0, 0.0, 27.0]], "adsorbate": ["Si -0.75 1.37 2.48", "H -1.56 0.33 1.82", "H 0.56 1.53 1.80", "H -0.56 1.05 3.91", "Cl -1.76 3.16 2.36"], "nearest_atoms_of_the_slab": ["H 0.00 0.00 0.00", "H -2.66 1.58 0.00", "H -0.04 3.10 0.00", "H 2.57 1.55 0.01", "H -2.62 -1.45 0.01", "H -2.60 4.51 0.00", "N -0.02 0.06 -1.01", "N -0.02 3.05 -1.01", "N -2.61 1.56 -1.01", "N 2.56 1.55 -1.00", "N -2.61 -1.43 -1.00", "N -2.61 4.54 -1.01", "Ti 0.84 1.56 -2.07", "Ti -1.75 0.07 -2.07"]}}, "as_the_other_functionals_relaxed_it": {"rev-vdW-DF2": {"lattice_longer_by_percent": 0.1, "distance_from_its_Si_to_H_ang": 2.98}, "vdW-DF2": {"lattice_longer_by_percent": 2.5, "distance_from_its_Cl_to_H_ang": 2.89}}, "orbital_levels_from_the_vacuum_eV": {"about": "An empty level within 1.2 eV of the vacuum is left out.", "r²SCAN+rVV10": {"free_adsorbate": {"highest_filled": -8.0}}}, "runs_below": "They are those on the slab with its adsorbate, and any that ran out of memory. The references' had like inputs, and are left out with their warnings. The first steps were stopped after six on purpose, which the DFT code can call a failure.", "run_times": ["relaxations with a learned potential, and not DFT (125 atoms): 16 s on one shared H100.", "search for poses with the learned potential PET-MAD-S 1.6.0 and D3 (125 atoms): 1,235 s on 16 vCPUs (AMD EPYC).", "r²SCAN+rVV10 first steps from several poses in the DFT code, 3 runs (125 atoms): 720 to 1,776 s each on 8 vCPUs (Intel Xeon).", "r²SCAN+rVV10 relaxation, 3 runs (125 atoms): 101 to 293 s each on 8 vCPUs (AMD EPYC, Intel Xeon).", "r²SCAN+rVV10 forces at displaced structures, for vibrations, in the DFT code (125 atoms): 7,578 s on 8 vCPUs (Intel Xeon).", "run in the DFT code that needed more memory: 460 s on 8 vCPUs (AMD EPYC).", "r²SCAN+rVV10 single point (125 atoms): 368 s on 16 vCPUs (AMD EPYC).", "r²SCAN+rVV10 single point (125 atoms): 511 s on 8 vCPUs (Intel Xeon).", "rev-vdW-DF2 relaxation (125 atoms): 409 s on 8 vCPUs (Intel Xeon).", "rev-vdW-DF2 single point (125 atoms): 109 s on 8 vCPUs (AMD EPYC).", "vdW-DF2 relaxation (125 atoms): 737 s on 8 vCPUs (AMD EPYC).", "vdW-DF2 single point (125 atoms): 122 s on 8 vCPUs (AMD EPYC)."]}